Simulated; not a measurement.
{"step": "MoCl5* → MoCl4* + Cl*", "covered_by": "CH3*, 4 in the cell, or 3.6 a nm²", "face": "Mo(110)", "about": "Part of a network of reactions for the thermal atomic layer deposition of Mo on itself. The slab was cut from the crystal at rev-vdW-DF2's lattice (a = 3.149 Å), and is 6.7 Å thick, with its lowest 50% of atoms held. In rev-vdW-DF2's tests of this slab with Cl, CO and an adatom, a finer k-mesh than the energies' moved an energy of adsorption by up to 0.03 eV (1.5%), a wider cell (where the site was the same) by 0.02 eV (0.8%), and more held layers by 0.02 eV (0.9%), where the percentages are of those energies' mean size. ", "method": "Plane-wave PAW DFT in our DFT code. rev-vdW-DF2 made the structures and vibrations, from starts that learned potentials proposed, and r²SCAN+rVV10, optB88-vdW and RPBE are single points on those structures. optB88-vdW is close kin to rev-vdW-DF2, so their agreement shows little. RPBE has no dispersion, so it binds large fragments too weakly, to the slab and to each other. A star marks what is adsorbed. Energies are electronic, with no zero-point energy unless they say so. PET-MAD ran with D3 dispersion. The slab is Mo64, with its lowest 32 atoms held, in a cell of 1.12 nm² by 25 Å, with a dipole correction. Its k-mesh is 2×2 shifted for structures and 3×3 for energies, which are extrapolated from a Gaussian smearing of 0.2 eV. Each energy had a search for lower electronic states. rev-vdW-DF2's also tested for a magnet, and the other methods have spin only where it found one. In a bond or a structure the slab's atoms are marked (s) and the layer's (l), and z is from the slab's highest atom under the layer alone. Atoms count as bonded within 1.22 times the sum of their covalent radii plus 0.1 Å, and hollows of different stacking aren't told apart. Wavenumbers are with the slab held still, so by the reduced mass the stretch of a bond to one of its atoms is too low, by up to about half where that atom is much the lighter. The layer is held still too, so the stretch of a heavy atom's bond to one of its light atoms can be several times too low. The layer's copies are spectators, and whatever the equation names is added to them. Every structure has that same count, which stay whole on the slab but are arranged anew, and its energy is taken against the layer alone, as its own search arranged it, which needn't be the lowest way. What is added can squeeze the spectators into the rest of a small cell, which can cost more than on a wide face at this coverage. Only a metal atom that is added, bare or in a complex, may bond to spectators, and not if one of its ligands is their like. Any other bond to one counts as another species, and so as another step. Whether such a layer would form, or last at a process's temperature, isn't tested here. Each reactant and product is at its lowest found, in a cell of its own with the whole layer. But MoCl5* was sought by landing the free molecule, so a lower form may lie behind a barrier. A path may pass through such a form, and the values still count from the given one.", "the_layer_alone_in_rev-vdW-DF2": {"copies_by_their_bonds": {"C to 3 Mo": 4}}, "search": "The learned potential PET-MAD began 18 scans and 40 guesses with the bonds half made, tried tops in 32 further arrangements of the spectators, and refined the lowest. DFT tried 2 of its lowest paths, and a lower one may exist. Moves between sites, of the spectators too, are taken to be faster than the step.", "known_errors": ["Against 15 barriers of small molecules on Ru, Rh, Ir and NiAl, derived from measurements (three are those of functionals that match molecular beams, one of them RPBE), the mean absolute error was 0.41 eV (46% of the mean size) in rev-vdW-DF2, 0.50 (55%) in r²SCAN+rVV10, 0.35 (39%) in optB88-vdW and 0.16 (18%) in RPBE. On average rev-vdW-DF2 put the 7 from the gas 0.56 eV (77%) too low, the 5 splittings on the surface 0.29 eV (31%) too low and the 3 recombinations 0.28 eV (22%) too high. In rev-vdW-DF2, 29 differences between them of over 0.2 eV (0.87 on average) were 58% off, and 86% had the right sign. So rev-vdW-DF2 missed our pass mark (0.2 eV and 25%, with differences under 50% off and 85% right in sign). RPBE met it. Trends between faces are barely tested. No measured case had a halogen, a precursor or a large ligand, or was on Mo or a silicide.", "In all 26 whole reactions that were checked against tabulated enthalpies (of metal halides, carbonyls and RuO₄), all four methods put the way from the gaseous precursor to the film too far uphill, by a mean 1.6 to 1.9 eV a molecule (47% to 57% of the mean size). Their spread doesn't show this error, and how it's shared among the steps is unknown.", "That check is of clean faces. Among spectators only two values were checked, water's binding among O on Ru and CO's barrier to burning among O on Rh (with 0.44 of a layer, against the measured 0.5), and the mean absolute error was 0.18 eV (20% of the mean size) in rev-vdW-DF2, 0.33 (37%) in r²SCAN+rVV10, 0.18 (21%) in optB88-vdW and 0.27 (30%) in RPBE. These are too few for a pass.", "A lower arrangement may exist. A fragment that is no step's reactant has seldom had such a start.", "Of 161 random states and tops on covered faces, a search twice as long from another seed found one lower by over 0.1 eV for 29 (18%), by 1.12 eV at most, and only a higher one for 25. It found one for 1 of the 2 that had none.", "In 14 random cases with no spin in the narrower cells, VASP's r²SCAN+rVV10 gave the saddles' heights over their two ends within 0.008 eV of this program's on average (1.0% of their mean size), and 0.04 eV at worst."], "outcome": "The top is a saddle that was converged on DFT's forces, with a negative curvature along its mode. DFT relaxations from its two sides gave the structures before and after it. Those could stop at 0.05 eV/Å, so either may be a shelf and no true minimum.", "top_above_the_reactants_eV": {"covered": {"r²SCAN+rVV10": 0.18, "optB88-vdW": 0.25, "RPBE": 0.32}}, "top_above_the_free_molecule_eV": {"covered": {"rev-vdW-DF2": -5.95, "r²SCAN+rVV10": -6.51, "optB88-vdW": -6.01, "RPBE": -3.64, "range": "2.87 eV, 52% of their mean size (0.56 eV without RPBE)", "signs": "agree"}}, "rates": {"about": "By transition-state theory, at kT/h over the highest in free energy of the top and the two sides, with no tunnelling, diffusion or count of equivalent paths. Where two fragments meet, a constant is per site, and is to be multiplied by both coverages. The adsorbate's atoms vibrate harmonically on a rigid slab, with imaginary modes and those under 50 cm⁻¹ raised to that, which understates the entropy of what is loosely bound. They leave out the layer's own vibrations and the entropy of its arrangements. The products apart have no energy here, so no rise to them is counted.", "°C": [200, 300, 400], "forward": {"rev-vdW-DF2_zero_point_change_to_the_top_eV": -0.01, "rev-vdW-DF2_prefactor_over_the_top_at_300_°C_per_s": "2.9e+12", "log10_rate_constant_per_s": {"rev-vdW-DF2": [9.5, 10.0, 10.4], "r²SCAN+rVV10": [10.6, 10.9, 11.2], "optB88-vdW": [9.9, 10.4, 10.7], "RPBE": [9.1, 9.7, 10.1], "range": [1.5, 1.2, 1.1], "range_without_RPBE": [1.1, 0.9, 0.8]}}, "from_the_gas": {"about": "Of an ideal gas that is trapped at every collision, and then either leaves or takes this step, on 15 sites a nm². It assumes a free way to where the path begins, which may be a ready hole in the layer, so the real chance may be orders of magnitude lower.", "collisions_per_site_and_s_at_10_Pa": [4900.0, 4400.0, 4100.0], "log10_chance_per_collision_if_the_way_in_is_free": {"rev-vdW-DF2": [0.0, 0.0, 0.0], "r²SCAN+rVV10": [0.0, 0.0, 0.0], "optB88-vdW": [0.0, 0.0, 0.0], "RPBE": [0.0, 0.0, 0.0], "range": [0.0, 0.0, 0.0], "range_without_RPBE": [0.0, 0.0, 0.0]}}}, "in_rev-vdW-DF2": {"apart": {"MoCl5*": "Mo to 4 Mo; Cl to 1 Mo (×3); Cl to 3 Mo"}, "along_the_path": {"before": {"eV_against_the_top_on_the_structures_mesh": -0.28, "parting_Mo1–Cl4_Å": 2.64, "bonded": "Mo to 4 Mo; Cl to 1 Mo (×3); Cl to 2 Mo"}, "top": {"eV_against_the_top_on_the_structures_mesh": 0.0, "parting_Mo1–Cl4_Å": 3.83, "bonded": "Mo to 4 Mo; Cl to 1 Mo (×3); Cl to 2 Mo"}, "after": {"eV_against_the_top_on_the_structures_mesh": -0.59, "parting_Mo1–Cl4_Å": 5.23, "bonded": "Mo to 4 Mo; Cl to 1 Mo (×3); Cl to 3 Mo"}}, "at_the_top": {"bonds_to_the_slab_Å": {"Mo1–Mo(s)": [2.54, 2.92, 2.94, 3.23], "Cl2–Mo(s)": [2.47], "Cl3–Mo(s)": [2.45], "Cl4–Mo(s)": [2.38, 2.69], "Cl5–Mo(s)": [2.45]}, "own_bonds_Å": {"Mo1–Cl2": 2.47, "Mo1–Cl3": 2.43, "Mo1–Cl5": 2.45, "Mo1–Cl6": 2.32}, "bader_charge_e": -1.81, "bader_charges_e": {"Mo1": 0.97, "Cl2": -0.57, "Cl3": -0.56, "Cl4": -0.56, "Cl5": -0.56, "Cl6": -0.52}, "work_function_eV": {"the_layer_alone": 3.9, "with_it": 4.75}, "moment_of_the_cell_μB": 0.54, "wavenumbers_cm-1": "26 45 63 70 105 122 138 148 164 170 199 214 222 252 267 274 282 349", "to_the_nearest_spectators_Å": ["Cl5–H(l) 2.83", "Cl5–H(l) 2.86", "Cl4–C(l) 3.01"], "structure_Å": "Mo1 0.00 0.00 2.19; Cl2 -1.96 1.46 2.56; Cl3 1.23 2.09 2.42; Cl4 -3.38 -1.81 2.15; Cl5 2.14 -1.15 2.47; Cl6 -0.73 -1.49 3.80; Mo(s) 1.79 -0.94 0.06; Mo(s) 0.93 1.72 0.02; Mo(s) -0.89 -0.95 0.01; Mo(s) -1.85 1.62 0.09; Mo(s) -2.80 -3.44 0.09; Mo(s) -3.67 -0.93 -0.05; H(l) 2.80 -3.89 2.20; H(l) 4.83 -0.26 2.07; C(l) -4.43 -4.59 1.71"}}, "notes": ["The clean face's top is no saddle.", "Where a top lies below the reactants or the products, the barrier is only the rise to the higher of those."], "doubts": ["The barrier to getting through the layer from the gas has no estimate here, and may be what limits this step.", "Some of these results are doubtful; see the notes after them."], "notes_on_the_results": {"doubts": ["MoCl5* is 0.26 eV higher in rev-vdW-DF2 in the lowest pose found with no bond past the usual limit.", "In rev-vdW-DF2 1 of 6 starts of MoCl5* didn't stay as they were. The lowest of those became MoCl4* + Cl*, 0.26 eV above the given state, which may be short-lived.", "On PET-MAD 15 of 56 starts of MoCl5* broke up, so it may split where it reaches the slab, as most of those starts put it in a ready hole in the layer. Its state is only the lowest that stayed whole.", "In rev-vdW-DF2 2 of 4 starts of MoCl5* on the clean face didn't stay as they were. The lowest of those became MoCl* + 4 Cl*, 1.61 eV below the given state, which may be short-lived.", "On PET-MAD 62 of 64 starts of MoCl5* on the clean face broke up, so it may split as it lands. Its state is only the lowest that stayed whole.", "On a rigid slab the saddle has no imaginary mode, so its lowest one is left out of the rates."]}, "run_times": ["a search for a fragment's layers with the learned potential PET-MAD (128 atoms): 2,259 s on 16 vCPUs (AMD EPYC).", "anneals by molecular dynamics, and relaxations with a learned potential, and not DFT (80 atoms): 125 s on one shared H100.", "relaxations with a learned potential, and not DFT (80 atoms): 1 s on one shared H100.", "rev-vdW-DF2 relaxation of a slab in our DFT code, 5 runs (80 atoms): 47 to 147 s each on 16 vCPUs (AMD EPYC, Intel Xeon).", "rev-vdW-DF2 single point on a slab in our DFT code, with a search for lower electronic states, 3 runs (80 to 86 atoms): 36 to 926 s each on 16 vCPUs (AMD EPYC, Intel Xeon).", "a search for a fragment's poses with the learned potential PET-MAD (70 atoms): 334 s on 16 vCPUs (AMD EPYC).", "a search for a step's saddles with the learned potential PET-MAD, 2 runs (70 to 86 atoms): 656 to 879 s each on 16 vCPUs (AMD EPYC, Intel Xeon).", "a search for a fragment's poses among spectators with the learned potential PET-MAD (86 atoms): 686 s on 16 vCPUs (Intel Xeon).", "rev-vdW-DF2 search for a saddle and its ends in our DFT code, with the learned potential PET-MAD choosing the steps, 3 runs (86 atoms): 204 to 3,541 s each on 16 vCPUs (AMD EPYC).", "r²SCAN+rVV10 single point on a slab in our DFT code, with a search for lower electronic states, 2 runs (80 to 86 atoms): 126 to 409 s each on 16 vCPUs (AMD EPYC).", "optB88-vdW single point on a slab in our DFT code, with a search for lower electronic states, 2 runs (80 to 86 atoms): 44 to 632 s each on 16 vCPUs (AMD EPYC).", "RPBE single point on a slab in our DFT code, with a search for lower electronic states, 2 runs (80 to 86 atoms): 36 to 481 s each on 16 vCPUs (AMD EPYC, Intel Xeon).", "rev-vdW-DF2 force constants of an adsorbate by finite differences in our DFT code (86 atoms): 859 s on 16 vCPUs (AMD EPYC)."]}